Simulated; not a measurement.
{"molecule": "Nb(NEt2)3", "what": "The cross section and rate for the ionisation of tris(diethylamido)niobium by electrons, with its polarisability, in the gas", "formula": "C12H30N3Nb", "ligands": {"NEt2": "diethylamido"}, "about": "Each species is calculated as one molecule in vacuum, in its lowest form found. Molecules are chosen to fill series, and some have never been made.", "series": ["The ions of M(NEt2)3, in the gas", "The ions of NbX3, in the gas", "The ions of Nb(NEt2)ₙ, in the gas"], "method": {"structure": "The lowest form found of the neutral, a triplet, from starts that the learned potential OrbMol-v2 proposed. It was relaxed in ωB97X-D3(BJ), in PySCF.", "cross_section": "The binary-encounter-Bethe (BEB) model of Kim and Rudd (Phys. Rev. A 50, 3954), a formula with no fitted constant, on the binding and kinetic energies of Hartree–Fock orbitals from PySCF 2.15.1. Those are in def2-TZVP. The level with the largest share (69%) of the orbital that ωB97X-D3(BJ)'s ion lacks is moved to ωB97M-V's vertical ionisation energy, as is any that lies above that, and the others keep Hartree–Fock's energies, which are often too deep. The rates depend strongly on those levels, so they're rougher than the peak. It's the total over all the ions that a collision gives, but leaves out excitation followed by autoionisation. Orbitals of like energies are listed together. Atoms beyond Ne have that basis uncontracted, and SBKJC core potentials, after Huo and Kim (Chem. Phys. Lett. 319, 576). Ionisation from those cores is left out.", "on_G₀W₀'s_levels": "The same sum, on ωB97X-D3(BJ)'s orbitals in that basis, with their binding energies from PySCF's G₀W₀ (density-fitted, by analytic continuation), and with no level moved. Each estimates a band of the photoelectron spectrum, without spin–orbit coupling, though beyond about 20 eV a real band often breaks up into satellites. Levels that DFT puts deeper than 40 eV only keep DFT's energies, and are marked so. A level's make-up is Löwdin's, in the free atoms' orbitals. Each spin has levels of its own, which only roughly stand for the ion's multiplets.", "dipole_and_polarisability": "ωB97M-V without its VV10 term, in PySCF, with all electrons in x2c-TZVPPall and diffuse functions. The polarisability is the electronic part alone, from the dipole in small static fields."}, "checks_against_measurements": ["On 1 measured peak cross section of a transition metal's compound, BEB on Hartree–Fock's levels is off by 0.30 Å² (2.0%), but that is too few to judge. BEB on G₀W₀'s levels is off by 9.7%.", "The rates, and the cross sections away from the peak, aren't checked.", "On 23 measured first photoelectron bands of transition metals' compounds (mostly closed shells), G₀W₀ is off by a mean of 0.25 eV (2.6%) and at most 0.7 eV, which passes the limit of 5% that was set beforehand. Their deeper levels aren't checked.", "On 16 measured polarisabilities (of hydrides, halides, three metallocenes and OsO4), ωB97M-V is off by a mean of 0.31 Å³ (3.6%), which passes the limit of 6% that was set beforehand, as do its trends. It had no case like this one, so this counts as unchecked."], "vertical_ionisation_energy_eV": {"ωB97M-V": 5.47, "PBE0-D3(BJ)": 5.38, "r²SCAN-D4": 5.25, "B2GP-PLYP-D3(BJ)": 5.21}, "Hartree–Fock_orbitals_[binding_eV,kinetic_eV,electrons]": [[7.5, 41.2, 1, "moved to the ionisation energy"], [7.9, 44.6, 1], [8.5, 40.6, 1], [8.7, 42.0, 1], [9.3, 39.6, 2], [9.5, 40.8, 2], [11.4, 44.2, 2], [12.0, 42.2, 2], [12.3, 38.5, 2], [12.8, 34.5, 7], [13.1, 32.1, 3], [13.3, 32.9, 2], [13.7, 30.2, 5], [13.9, 28.8, 3], [14.3, 31.2, 6], [14.6, 28.8, 3], [14.8, 28.9, 1], [15.4, 31.2, 6], [16.0, 25.2, 2], [16.6, 27.8, 6], [17.0, 28.4, 4], [17.3, 25.9, 6], [21.0, 37.0, 4], [21.3, 35.8, 2], [22.3, 37.1, 2], [22.9, 35.5, 4], [25.9, 38.9, 6], [27.8, 36.0, 6], [31.8, 45.5, 6], [42.4, 46.5, 1], [44.0, 44.7, 2], [46.3, 44.8, 2], [47.0, 44.5, 1], [73.2, 31.0, 1], [75.4, 30.6, 1], [305.5, 435.9, 24], [422.0, 601.9, 6]], "BEB_cross_section_Å²": {"8 eV": 0.58, "10 eV": 1.53, "12 eV": 2.91, "15 eV": 6.57, "20 eV": 15.8, "30 eV": 29.7, "50 eV": 41.5, "70 eV": 44.1, "100 eV": 43.0, "200 eV": 34.2, "500 eV": 20.1, "1000 eV": 12.2}, "its_peak": {"eV": 75, "Å²": 44.1}, "BEB_rate_coefficient_for_Maxwellian_electrons_m³_per_s": {"kT = 2 eV": {"value": 2.2e-15, "with_the_methods'_highest_and_lowest_ionisation_energies": [2.2e-15, 2.5e-15]}, "kT = 3 eV": {"value": 1.2e-14, "with_the_methods'_highest_and_lowest_ionisation_energies": [1.2e-14, 1.2e-14]}, "kT = 5 eV": {"value": 6.3e-14, "with_the_methods'_highest_and_lowest_ionisation_energies": [6.3e-14, 6.4e-14]}, "kT = 10 eV": {"value": 3.1e-13, "with_the_methods'_highest_and_lowest_ionisation_energies": [3.1e-13, 3.1e-13]}}, "on_G₀W₀'s_levels": {"G₀W₀_levels_[binding_eV,kinetic_eV,electrons,make-up]": [[5.6, 42.7, 1, "69% Nb 4d"], [5.9, 42.0, 1, "78% Nb 4d"], [7.4, 42.5, 2, "71% N 2p"], [8.1, 40.8, 2, "63% N 2p"], [8.4, 40.6, 2, "57% N 2p"], [10.2, 45.8, 2, "42% N 2p, 26% C 2p"], [10.7, 43.5, 2, "40% N 2p, 27% C 2p"], [11.1, 40.0, 2, "32% C 2p, 29% N 2p"], [11.7, 40.6, 2, "70% C 2p"], [11.8, 32.7, 4, "52% C 2p, 40% H 1s"], [12.2, 32.9, 4, "55% C 2p, 37% H 1s"], [12.5, 33.3, 3, "55% C 2p, 34% H 1s"], [12.8, 30.2, 5, "54% C 2p, 39% H 1s"], [13.0, 30.4, 4, "56% C 2p, 34% H 1s"], [13.3, 32.3, 4, "60% C 2p, 26% H 1s"], [13.7, 29.6, 4, "56% C 2p, 34% H 1s"], [14.1, 31.9, 6, "63% C 2p, 20% H 1s"], [14.8, 25.7, 2, "64% C 2p, 30% H 1s"], [15.3, 28.1, 6, "60% C 2p, 24% H 1s"], [15.5, 28.7, 4, "56% C 2p, 20% H 1s"], [15.8, 26.9, 6, "57% C 2p, 23% H 1s"], [18.7, 37.3, 6, "31% C 2p, 29% H 1s"], [19.7, 38.4, 2, "39% C 2s, 34% H 1s"], [20.4, 36.5, 4, "36% C 2s, 32% H 1s"], [22.5, 39.9, 6, "42% C 2s, 27% H 1s"], [24.1, 37.0, 6, "57% C 2s, 25% H 1s"], [26.8, 46.0, 6, "36% N 2s, 33% C 2s"], [37.9, 45.3, 2, "97% Nb 4p"], [40.6, 44.7, 4, "96% Nb 4p", "DFT's"], [65.3, 31.0, 2, "96% Nb 4s", "DFT's"], [279.6, 435.5, 24, "99% C 1s", "DFT's"], [391.1, 601.4, 6, "100% N 1s", "DFT's"]], "BEB_cross_section_Å²": {"8 eV": 1.03, "10 eV": 2.82, "12 eV": 4.91, "15 eV": 10.5, "20 eV": 21.8, "30 eV": 37.6, "50 eV": 49.8, "70 eV": 52.0, "100 eV": 50.1, "200 eV": 39.2, "500 eV": 22.7, "1000 eV": 13.7}, "its_peak": {"eV": 70, "Å²": 52.0}, "BEB_rate_coefficient_for_Maxwellian_electrons_m³_per_s": {"kT = 2 eV": 3.7e-15, "kT = 3 eV": 1.8e-14, "kT = 5 eV": 8.9e-14, "kT = 10 eV": 4e-13}, "agreement": "Its first level, at 5.62 eV, is 3% above ωB97M-V's vertical ionisation energy. Its peak is 18% above that on Hartree–Fock's levels, and its rate at kT = 3 eV is 56% above theirs."}, "in_ωB97M-V": {"dipole_moment_D": 0.73, "mean_polarisability_Å³": 34.1}, "atoms_in_ωB97X-D3(BJ)_Å": "Nb 0.000 0.000 0.000; C -3.641 1.665 -0.911; C -2.984 0.551 -0.092; N -1.721 0.917 0.533; C -1.857 1.940 1.557; C -0.562 2.147 2.334; H -3.924 2.524 -0.283; H -4.558 1.296 -1.399; H -2.956 2.025 -1.694; H -3.702 0.195 0.677; H -2.802 -0.307 -0.764; H -2.161 2.909 1.114; H -2.666 1.657 2.263; H -0.682 2.926 3.103; H 0.254 2.458 1.661; H -0.256 1.216 2.840; C 0.227 2.225 -2.294; C 1.524 2.207 -1.495; N 1.508 1.255 -0.394; C 2.752 1.330 0.358; C 2.856 0.300 1.476; H 0.290 2.952 -3.119; H 0.012 1.235 -2.733; H -0.624 2.499 -1.653; H 1.720 3.228 -1.108; H 2.371 1.976 -2.174; H 3.608 1.191 -0.336; H 2.879 2.347 0.786; H 2.760 -0.725 1.083; H 2.072 0.445 2.235; H 3.832 0.381 1.981; C -0.590 -3.830 0.297; C -0.907 -2.542 -0.464; N 0.260 -1.771 -0.864; C 1.086 -2.376 -1.886; C 2.205 -1.450 -2.341; H 0.034 -3.609 1.177; H -0.046 -4.545 -0.339; H -1.516 -4.322 0.636; H -1.552 -2.766 -1.339; H -1.529 -1.905 0.208; H 1.529 -3.320 -1.514; H 0.456 -2.655 -2.758; H 2.829 -1.942 -3.103; H 1.799 -0.521 -2.770; H 2.847 -1.166 -1.493", "run_times": ["ωB97X-D3(BJ) relaxations of a neutral species, with its vibrations, and its single points in four functionals and with spin–orbit coupling, and its ions at that structure, its Hartree–Fock orbitals and its dipole in small fields, in PySCF (46 atoms): 9,258 s on 32 vCPUs (AMD EPYC).", "ωB97X-D3(BJ) single points of a neutral and its cation, with the neutral's Hartree–Fock orbitals and G0W0 levels, in PySCF (46 atoms): 2,095 s on 32 vCPUs (Intel Xeon)."]}